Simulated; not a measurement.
{"formula": "MnAlCr2Se6", "space_group": "R3", "property": "band gap", "method": {"name": "HSE06, without phonons or spin–orbit coupling", "program": "dft", "known_error": "In our tests HSE06 and r²SCAN disagreed on which magnets are half-metals, as on Co₂MnSi and Co₂FeSi, and we have no test of one spin's gap against measurement."}, "notes": ["HSE06 exaggerates a metal's splitting of the spins, and can make a half-metal of one that really has no such gap, or no moments.", "The calculation keeps the crystal's symmetry, so it could miss a gap that needs orbitals or charges to order, or atoms to pair.", "The remaining notes are on the crystal's structure and ground state.", "Without a U, r²SCAN can turn an insulating sulfide or selenide with moments into a metal, as r²SCAN did GaV₄S₈ in our tests, though most such metals had no gap in HSE06 either.", "r²SCAN can give a metal moments that are too large, or that the real one lacks, and can choose the wrong order."], "caution": "The crystal's structure or ground state is in some doubt; see the notes after the results.", "values": {"band_gap_eV": 0.0, "gap_of_one_spin_eV": 2.14}, "structure": {"cell": {"a": 6.416, "c": 17.237}, "sites": [["Mn", "3a", 0, 0, 0], ["Al", "3a", 0, 0, 0.4972], ["Cr", "3a", 0, 0, 0.1917], ["Cr", "3a", 0, 0, 0.6899], ["Se", "9b", 0.0267, 0.669, 0.2615], ["Se", "9b", 0.0229, 0.3536, 0.7635]], "relaxed_in": "r²SCAN", "starting_structure": "a calculated one from the Alexandria database"}, "ground_state": {"method": "r²SCAN", "program": "dft", "energy_above_hull_meV_per_atom": 93, "band_gap_eV": 0.0, "magnetic_order": "ferromagnetic"}, "notes_on_the_results": {"notes": ["It is a half-metal in HSE06: the minority spin has a gap of 2.14 eV, with the Fermi level about 0.3 eV above the gap's lower edge.", "In r²SCAN it is a half-metal too.", "The remaining notes are on the crystal's structure and ground state.", "The Mn ions lie on a symmetry axis and, by a rough count from the net moment, may have their d level partly filled, and no run started from a Jahn–Teller distortion that alternates from ion to ion. So r²SCAN could have missed a gap that needs such a distortion, or an order of the orbitals or charges."]}, "run_times": {"this_property": ["HSE06 single point with band energies, 2 runs (10 atoms, 98 k-points, bands at 6 k-points, spin-polarised): 2.2 min each on 16 vCPUs (AMD EPYC).", "PBEsol+U single point, 6 runs (10 atoms, 16 k-points, spin-polarised): 8 to 19 s each on 4 vCPUs (AMD EPYC), summing to 83 s.", "PBEsol+U search for the lowest filling of the orbitals (10 atoms, 16 k-points, spin-polarised, light settings): 2.8 min on 4 vCPUs (AMD EPYC).", "Together these used 87 vCPU-minutes."]}}